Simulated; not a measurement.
{"formula": "La2Ni2O5", "space_group": "P4_2/m", "property": "effective masses", "method": {"name": "r²SCAN+U without spin–orbit coupling or phonons, as the bare bands' conductivity masses, averaged over each edge's carriers at 300 K", "program": "The DFT code and BoltzTraP2 26.3.1"}, "notes": ["A carrier's mass is the harmonic mean over directions.", "The distance to the next band is the least at one k-point, among the states within 0.1 eV of the edge.", "Values are capped at 50 mₑ. A heavier mass is only rough, and the interpolation's noise can make it far too light.", "Coordinates of k are in the reciprocal axes of the conventional cell.", "The remaining notes are on the crystal's structure and ground state.", "In a compound of low-spin Fe, Co or Ni without moments, the gap in r²SCAN+U can be too wide as well as too narrow."], "caution": "Some of these results are doubtful; see the notes after them.", "values": {"electron_mass_mₑ": 2.6, "electron_masses_by_direction_mₑ": {"in the ab plane": 3.0, "along c": 2.0}, "electron_density_of_states_mass_mₑ": 3.8, "effective_density_of_conduction_states_at_300_K_per_cm3": 1.8e+20, "conduction_bottom_at": "Γ", "distance_to_the_next_conduction_band_eV": 0.06, "hole_mass_mₑ": 22, "hole_masses_by_direction_mₑ": {"in the ab plane": 17, "along c": "over 50"}, "hole_density_of_states_mass_mₑ": 33, "effective_density_of_valence_states_at_300_K_per_cm3": 4.7e+21, "valence_top_at": "near k = (0.05, 0.23, 0.5)", "distance_to_the_next_valence_band_eV": 0.0}, "structure": {"cell": {"a": 6.631, "c": 5.386}, "sites": [["La", "4j", 0.1089, 0.27, 0], ["Ni", "4j", 0.4124, 0.6734, 0], ["O", "2e", 0, 0, 0.25], ["O", "8k", 0.2233, 0.5879, 0.2443]], "relaxed_in": "r²SCAN+U (U = 2.4 eV on Ni)", "starting_structure": "a guess, made by putting other elements into another crystal's structure, and relaxing or resizing it with learned potentials"}, "ground_state": {"method": "r²SCAN+U", "program": "dft", "energy_above_hull_meV_per_atom": 148, "magnetic_order": "none"}, "notes_on_the_results": {"notes": ["Holes, whose edge lies at a point near k = (0.05, 0.23, 0.5): 17.4 mₑ in the ab plane and 54 along c, with a harmonic mean of 22.4. Their density-of-states mass, with all bands and valleys, is 32.9 mₑ. At the edge's own wavevector, the next band lies 0.03 eV lower. Among the states within 0.1 eV of the edge, that vertical distance falls to zero.", "HSE06 puts the conduction bottom at R, so the electrons' masses may differ from these.", "HSE06 puts the valence top near k = (0, 0, 0.33), so the holes' masses may differ from these.", "The gap of these bands, 1.91 eV, is well under HSE06's with spin–orbit coupling, 3.31, but HSE06 can overstate the gaps of such compounds, so either may be the nearer.", "The remaining notes are on the crystal's structure and ground state.", "Another structure of this formula, one from the Materials Project in space group Ima2, lies 72 meV per atom below the crystal.", "Another structure of this formula, one from the Materials Project in space group C2/c, lies 56 meV per atom below the crystal."], "on_the_method": {"known_error": "We have no test on bands as narrow as its holes', whose masses depend strongly on the functional and the U, and whose real carriers often hop as small polarons."}}, "run_times": {"this_property": ["r²SCAN+U single point with band energies, 5 runs (18 atoms, 160 k-points): from 12 s (bands at 42 k-points) to 34 s (bands at 320 k-points) on 16 vCPUs (AMD EPYC), summing to 2.0 min.", "r²SCAN+U single point with band energies (18 atoms, 160 k-points, bands at 1 k-point): 15 s on 4 vCPUs (AMD EPYC).", "BoltzTraP2, band interpolation and Boltzmann transport (18 atoms, 8 bands, 536 irreducible k-points): 8 s on 4 vCPUs (AMD EPYC).", "Together these used 34 vCPU-minutes."]}}